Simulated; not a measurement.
{"conductor": "MoSi2 (C11b)", "space_group": "I4/mmm (139)", "shape": "a free-standing (110) film", "atoms_in_the_bare_cut's_repeat": "Mo3Si6", "cover_on_the_upper_face": "H", "nominal_thickness_nm_at_r²SCAN's_lattice": 0.68, "series": ["The (110) films of MoSi2 (C11b), with H on the upper face", "Covers on the 0.68 nm (110) film of MoSi2 (C11b)"], "about": "The ballistic conductance counts the channels that are open along the current, with the atoms at rest. It's the most that this perfect periodic structure could pass, with ideal contacts, and isn't a resistivity: a real line conducts far less once it's longer than a mean free path, and roughness can scatter its surface's states most.", "method": "Plane-wave PAW DFT in VASP, in r²SCAN, PBEsol and RPBE, at 450 eV, with the datasets H, Si and Mo_pv, about 13 Å of vacuum and no dipole correction. The structure is r²SCAN's, and in PBEsol and RPBE it's scaled evenly to that method's own bulk volume, without being relaxed again. The self-consistent run, which gives the work function, has a Gaussian smearing of 0.06 eV, and k-points that span 60 Å or more. In its fixed potential we took the bands and their slopes at 475 k-points in r²SCAN, on a mesh that is 2 times as fine near the Fermi level. Our own script then continued each level linearly across its cell of that mesh, found the chemical potential at 300 K, and averaged the number of open channels over the electrons' energies. The bulk's values are calculated likewise, along the same direction. The nominal thickness is that of a layer that holds the conductor's atoms at the bulk's mean volume for an atom. The adsorption energy is over the bare film and half of a molecule of H2, at 0 K and with no zero-point energy, so a negative one binds. 1 fΩ m² is 10⁻¹⁵ Ω m², and one quantum is 77.5 µS.", "structure_found_by": "It's a flat cut through the crystal. It keeps r²SCAN's bulk lattice along its plane, in the shortest repeat. PBEsol relaxed all its atoms, both as cut and from a shaken start with no symmetry. The shaken one ended no lower, to within 5 meV, so r²SCAN then relaxed the other. Longer repeats and other packings weren't searched, so it needn't be the lowest form, and a real film might reconstruct or break up. One H atom in each repeat was then set on the upper face at 6 places in turn, and the whole film was shaken and relaxed in PBEsol. Those ended up to 0.60 eV apart, and r²SCAN relaxed the lowest, in any symmetry that it nearly had and that cost it no energy. Other coverages, other orders and starts beneath the face weren't tried. The cover has one atom in each repeat of the bare film, or 5.6 per nm². It's perfectly ordered, so it changes the bands but scatters nothing. Its atoms lie 4.5 Å apart, in rows that are 3.9 Å apart and run at 60° to [1-1-1] and 60° to [1-10]. r²SCAN's relaxation has 0.1 eV of smearing, and k-points that span 40 Å or more. With those it also tried a start with parallel moments and one with mixed signs. No moment of 0.1 μB stayed that lowers the cell by 3 meV, so the final runs start with no spin.", "tests": "Our sums gave free electrons' exact conductance within 1% in one, two and three dimensions, but they can miscount at a node or a small gap, usually upwards, unless the mesh there is very fine. Several metals' bulk conductances are within about 1% of those that a second code, our DFT code, gave by another method, and CoSi's and CuAl2's within 3%. A finer mesh moved most tested bulks' by at most about 1%. In seven films, of Cu, Ru, Mo, NiAl, MoP, CoSi and NbAs, a cutoff of 600 eV, 5 Å more vacuum, denser k-points or a finer mesh for the bands moved r²SCAN's conductance by at most 1.1%, its excess energy by 0.4% and its work function by 0.03 eV (0.7%). ", "lab_check": "The conductance hasn't been checked against measurements. The work functions missed our check, on 24 clean faces of ten elements, in films of 1.5 nm or more, against Derry, Kern and Worth's recommended values (as arXiv:1902.07811 quotes them). On average r²SCAN's were 0.28 eV (5.9%) off, PBEsol's 0.20 eV (4.2%) and RPBE's 0.41 eV (8.7%), mostly too low, where our mark was 5%. Their changes between faces were 38 to 43% off, against a mark of 35%, though about 89% had the right sign.", "results": {"r²SCAN": {"ballistic_conductance_along": {"[1-1-1]": {"in_quanta_of_2e2_over_h_per_nm_of_width": 3.41, "per_area_of_the_cross_section_per_fOhm_m2": 0.389, "the_bulk's_per_fOhm_m2": 0.135, "over_the_bulk's": 2.88, "over_the_bare_film's": 0.686, "quanta_with_the_chemical_potential_shifted_by_eV": {"-0.2": 6.01, "-0.1": 3.92, "+0.1": 3.74, "+0.2": 4.73}, "conductivity_over_the_bulk's_if_all_states_had_one_lifetime": 1.92}, "[1-10]": {"in_quanta_of_2e2_over_h_per_nm_of_width": 3.17, "per_area_of_the_cross_section_per_fOhm_m2": 0.362, "the_bulk's_per_fOhm_m2": 0.113, "over_the_bulk's": 3.22, "over_the_bare_film's": 0.555, "quanta_with_the_chemical_potential_shifted_by_eV": {"-0.2": 4.66, "-0.1": 3.56, "+0.1": 3.23, "+0.2": 4.52}, "conductivity_over_the_bulk's_if_all_states_had_one_lifetime": 2.45}}, "density_of_states_at_the_chemical_potential_per_eV_and_atom_of_the_conductor": 0.308, "the_bulk's_density_of_states": 0.0679, "mean_of_the_two_faces'_work_functions_eV": 4.72, "adsorption_energy_eV_per_atom": -0.11}, "PBEsol": {"lengths_scaled_by": 0.9975, "ballistic_conductance_along": {"[1-1-1]": {"in_quanta_of_2e2_over_h_per_nm_of_width": 3.66, "per_area_of_the_cross_section_per_fOhm_m2": 0.419, "the_bulk's_per_fOhm_m2": 0.156, "over_the_bulk's": 2.69, "over_the_bare_film's": 0.683, "quanta_with_the_chemical_potential_shifted_by_eV": {"-0.2": 6.49, "-0.1": 4.17, "+0.1": 4.46, "+0.2": 5.03}, "conductivity_over_the_bulk's_if_all_states_had_one_lifetime": 1.67}, "[1-10]": {"in_quanta_of_2e2_over_h_per_nm_of_width": 3.34, "per_area_of_the_cross_section_per_fOhm_m2": 0.381, "the_bulk's_per_fOhm_m2": 0.122, "over_the_bulk's": 3.13, "over_the_bare_film's": 0.586, "quanta_with_the_chemical_potential_shifted_by_eV": {"-0.2": 4.93, "-0.1": 3.63, "+0.1": 4.04, "+0.2": 4.9}, "conductivity_over_the_bulk's_if_all_states_had_one_lifetime": 2.09}}, "density_of_states_at_the_chemical_potential_per_eV_and_atom_of_the_conductor": 0.409, "the_bulk's_density_of_states": 0.0801, "mean_of_the_two_faces'_work_functions_eV": 4.75, "adsorption_energy_eV_per_atom": -0.22}, "RPBE": {"lengths_scaled_by": 1.0085, "ballistic_conductance_along": {"[1-1-1]": {"in_quanta_of_2e2_over_h_per_nm_of_width": 3.48, "per_area_of_the_cross_section_per_fOhm_m2": 0.394, "the_bulk's_per_fOhm_m2": 0.145, "over_the_bulk's": 2.71, "over_the_bare_film's": 0.65, "quanta_with_the_chemical_potential_shifted_by_eV": {"-0.2": 6.69, "-0.1": 4.31, "+0.1": 3.89, "+0.2": 4.58}, "conductivity_over_the_bulk's_if_all_states_had_one_lifetime": 1.68}, "[1-10]": {"in_quanta_of_2e2_over_h_per_nm_of_width": 3.24, "per_area_of_the_cross_section_per_fOhm_m2": 0.366, "the_bulk's_per_fOhm_m2": 0.116, "over_the_bulk's": 3.16, "over_the_bare_film's": 0.581, "quanta_with_the_chemical_potential_shifted_by_eV": {"-0.2": 5.12, "-0.1": 3.69, "+0.1": 3.47, "+0.2": 4.27}, "conductivity_over_the_bulk's_if_all_states_had_one_lifetime": 2.01}}, "density_of_states_at_the_chemical_potential_per_eV_and_atom_of_the_conductor": 0.408, "the_bulk's_density_of_states": 0.0802, "mean_of_the_two_faces'_work_functions_eV": 4.62, "adsorption_energy_eV_per_atom": 0.02}}, "agreement_on_the_conductance_per_area": {"[1-1-1]": {"range_across_methods_as_percent_of_their_mean": 7, "it_is": "above the bulk's in every method"}, "[1-10]": {"range_across_methods_as_percent_of_their_mean": 5, "it_is": "above the bulk's in every method"}}, "inside_the_film": {"about": "In r²SCAN. The shares of the conductance along [1-1-1] weigh each state by its projections on the atoms' spheres, which favour d orbitals.", "layers": 3, "spacings_of_the_top_layers_in_the_bulk_and_here_A": [[2.265, 2.263], [2.265, 2.218]], "the_cover": {"atoms_per_nm2": 5.6, "height_over_the_conductor's_highest_atom_A": 1.68, "bonds_within_1.25_times_its_shortest_A": {"Mo": [1.75]}, "percent_of_the_conductance": 0.6}, "percent_of_the_conductance_by_layer_from_the_top": [["MoSi2", 55.4], ["MoSi2", 5.3], ["MoSi2", 38.6]]}, "structure_in_r²SCAN": {"repeat_A": [[4.5187, 0.0, 0.0], [2.2478, 3.9199, 0.0]], "currents'_directions": {"[1-1-1]": [1.0, 0.0, 0.0], "[1-10]": [0.501, -0.865, 0.0]}, "atoms_A": [["Si", 4.463, 2.58, 7.489], ["Si", 2.238, 1.29, 7.489], ["Mo", -0.032, -0.025, 7.486], ["Si", 1.079, 0.619, 9.71], ["Si", 5.623, 3.251, 9.71], ["Mo", 3.351, 1.935, 9.695], ["Si", 4.459, 2.577, 11.99], ["Si", 2.242, 1.293, 11.99], ["Mo", -0.032, -0.025, 11.927], ["H", -0.032, -0.025, 13.675]]}, "run_times": ["r²SCAN relaxation of a bulk crystal, in VASP, 2 runs (3 atoms): 66 to 120 s each on 16 vCPUs (AMD EPYC).", "r²SCAN bands of a bulk crystal, in VASP (3 atoms): 1,870 s on 32 vCPUs (AMD EPYC).", "PBEsol relaxation of a bulk crystal, in VASP, 2 runs (3 atoms): 22 to 82 s each on 16 vCPUs (AMD EPYC).", "PBEsol bands of a bulk crystal, in VASP (3 atoms): 636 s on 32 vCPUs (AMD EPYC).", "RPBE relaxation of a bulk crystal, in VASP, 2 runs (3 atoms): 21 to 88 s each on 16 vCPUs (AMD EPYC).", "RPBE bands of a bulk crystal, in VASP (3 atoms): 575 s on 32 vCPUs (AMD EPYC).", "PBEsol relaxation of a film, in VASP, 9 runs (9 to 10 atoms): 100 to 709 s each on 16 vCPUs (AMD EPYC).", "r²SCAN relaxation of a film, in VASP, 2 runs (9 to 10 atoms): 397 to 435 s each on 16 vCPUs (AMD EPYC).", "r²SCAN single point of a film, in VASP, 5 runs (9 to 10 atoms): 140 to 491 s each on 16 vCPUs (AMD EPYC, Intel Xeon).", "r²SCAN bands of a film, in VASP, 2 runs (9 to 10 atoms): 2,110 to 4,228 s each on 16 vCPUs (AMD EPYC).", "r²SCAN single point of a bulk crystal, in VASP (3 atoms): 159 s on 16 vCPUs (Intel Xeon).", "PBEsol bands of a film, in VASP, 2 runs (9 to 10 atoms): 1,111 to 1,379 s each on 16 vCPUs (AMD EPYC).", "PBEsol single point of a bulk crystal, in VASP (3 atoms): 127 s on 16 vCPUs (AMD EPYC).", "RPBE bands of a film, in VASP, 2 runs (9 to 10 atoms): 880 to 1,254 s each on 16 vCPUs (AMD EPYC, Intel Xeon).", "RPBE single point of a bulk crystal, in VASP (3 atoms): 90 s on 16 vCPUs (Intel Xeon).", "r²SCAN relaxation of a molecule, in VASP, 2 runs (2 atoms): 26 to 31 s each on 16 vCPUs (AMD EPYC).", "r²SCAN single point of a molecule, in VASP (2 atoms): 12 s on 16 vCPUs (AMD EPYC).", "PBEsol single point of a film, in VASP (9 atoms): 121 s on 16 vCPUs (AMD EPYC).", "PBEsol relaxation of a molecule, in VASP, 2 runs (2 atoms): 6 to 11 s each on 16 vCPUs (AMD EPYC, Intel Xeon).", "PBEsol single point of a molecule, in VASP (2 atoms): 7 s on 16 vCPUs (AMD EPYC).", "RPBE single point of a film, in VASP (9 atoms): 97 s on 16 vCPUs (AMD EPYC).", "RPBE relaxation of a molecule, in VASP, 2 runs (2 atoms): 6 to 25 s each on 16 vCPUs (AMD EPYC).", "RPBE single point of a molecule, in VASP (2 atoms): 8 s on 16 vCPUs (AMD EPYC)."]}